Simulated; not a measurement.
{"property": "migration barrier of a dopant or an impurity", "host": "ZnTe", "host_structure": "zinc-blende", "guest": "P", "defect": "interstitial P", "charge": -1, "unpaired_electrons": 0, "choice_of_charge": "A rough first look in r²SCAN tried the charges +3, +1, 0 and −1. This one was taken as the lowest of those over part of the gap. It needn't be the stable one at a given Fermi level.", "definition": "The highest point of the lowest path that was found on which the guest can travel without end in at least one direction, counted from the defect's lowest form (a form is a relaxed local minimum), at a fixed charge and spin. As for diffusion in equilibrium, the path needn't pass through that form, though a guest that starts there has to get out of it first. The guest may take a host atom's site while that atom stays beside it (within 3.3 Å for the lowest form, unless the path has a lower one, and about 4.7 Å on the way, or 0.3 Å more in the larger cell). It leaves out the energy to form the defect, and any trapping at others.", "method": "Plane-wave PAW DFT in our DFT code, on the host's r²SCAN lattice, with the supercell fixed and all atoms free. Forms were relaxed from many starts and joined by climbing-image elastic bands, in r²SCAN at 420 eV, in 64 sites with 2×2×2 k-points. The search then went on from its low forms and hops in 128 sites with one mean-value k-point. In all it took 101 relaxations and 84 bands in r²SCAN. r²SCAN's barrier is from single points on the deciding structures, at 520 eV with 2×2×2 k-points. HSE06's adds to each of those the change from r²SCAN to HSE06 in the 64-site cell, where both relaxed the forms and the bands. HSE06 had no search of its own. The barrier has no spin polarisation. Single points at 420 eV, with the searches' k-points, then tested the lowest form and the highest saddle against r²SCAN's triplet and, if that lay under 2.5 eV above, against a start with opposite spins. Warnings about magnetism can come from those. A charged cell has a uniform background, and no correction, which would nearly cancel in a barrier. There is no zero-point, thermal, spin–orbit or added dispersion term.", "known_errors": "Against measured barriers of interstitials, r²SCAN missed 13 in covalent semiconductors, mostly silicon, by 0.11 eV on average (at worst 0.75 too low); 5 of H, Li and He in TiO₂, SnO₂ and In₂O₃ by 0.42 eV on average (at worst 1.15 too low); and 10 loosely measured ones, most in nitrides, by 0.43 eV on average (at worst 1.15 too low). HSE06 did about as well. None was of a halogen or in HfO₂, ZrO₂ or Al₂O₃, and a measured barrier can include trapping or be along a harder direction. The search can miss a lower form or path. A second one, with other random starts and twice the effort, moved 3 of 97 barriers by over 0.1 eV. VASP, on the same structures, came within 0.02 eV of 18 r²SCAN barriers of closed-shell defects in hosts with a gap, on average, and 0.11 at worst.", "doubts": ["Some of these results are doubtful; see the notes after them."], "migration_barrier_eV": {"r2SCAN": 0.49, "HSE06": 0.56}, "r2SCAN_barrier_is_for_travel": "at least along [1 0 -1], by a path that became the lowest only with the final single points", "directions": {"about": "These are r²SCAN's as relaxed, and those by extent count from form A. Directions and planes are in the conventional cell, and stand for their equivalents, which together may span more dimensions than one path does. All but the lowest had a lighter search, and so are upper bounds.", "r2SCAN_barriers_by_extent_of_travel_eV": {"in all three dimensions": 0.69}}, "path": {"about": "Structures and energies here are r²SCAN's as relaxed, before the final single points, and energies count from form A. A letter stands for all of a form's copies by symmetry, and a hop may be taken either way. Up to five of the lowest forms are listed, with those on the path. Other atoms than those named may lie well off their sites. A hop's end can differ from its form's energy, since with few k-points the copies do, and since nearly alike structures count as one form.", "forms": {"A": {"r2SCAN_energy_eV": 0.0, "is": "P between the sites, with a displaced Te atom 2.5 Å from it. Nearest to the guest are 3 Zn at 2.28 to 2.36 Å and 1 Te at 2.48 Å."}, "B": {"r2SCAN_energy_eV": 0.23, "is": "P between the sites. Nearest to the guest are 2 Zn at 2.24 to 2.38 Å and 2 Te at 2.64 to 2.72 Å."}, "C": {"r2SCAN_energy_eV": 0.27, "is": "P between the sites. Nearest to the guest are 2 Zn at 2.25 to 2.28 Å and 1 Te at 2.44 Å."}, "D": {"r2SCAN_energy_eV": 0.36, "is": "P on a site of Te, with a displaced Te atom 3.2 Å from it. Nearest to the guest are 4 Zn at 2.30 to 2.36 Å."}, "E": {"r2SCAN_energy_eV": 0.69, "is": "P between the sites. Nearest to the guest are 2 Zn at 2.22 to 2.32 Å and 1 Te at 2.46 Å."}}, "hops": [{"hop": 1, "between": ["A", "A"], "largest_moves": "P by 1.6 Å and Te by 1.3 Å", "r2SCAN_energies_along_it_eV": [0.09, 0.23, 0.31, 0.64, 0.38, 0.35, 0.32, 0.28], "is_the_highest": true}, {"hop": 2, "between": ["C", "A"], "largest_moves": "Te by 1.6 Å and P by 0.5 Å", "r2SCAN_energies_along_it_eV": [0.27, 0.38, 0.28, 0.26, 0.13, 0.09]}, {"hop": 3, "between": ["C", "E"], "largest_moves": "Zn by 1.3 Å and P by 0.8 Å", "r2SCAN_energies_along_it_eV": [0.27, 0.33, 0.5, 0.56, 0.56, 0.6, 0.59]}, {"hop": 4, "between": ["C", "E"], "largest_moves": "P by 1.3 Å and Zn by 1.0 Å", "r2SCAN_energies_along_it_eV": [0.27, 0.31, 0.37, 0.51, 0.55, 0.52]}], "a_sequence_of_hops_that_repeats": [1, 2, 3, 4, 2], "at_the_highest_saddle": "Nearest to the guest are 2 Zn at 2.24 to 2.26 Å and 1 Te at 2.37 Å."}, "r2SCAN_as_relaxed_by_sites_in_the_supercell_eV": {"64": 0.47, "128": 0.64, "64, for the larger cell's form and saddle": 0.47}, "structures": {"about": "The cells are the host's r²SCAN ones. The atoms are those within 4.5 Å of the guest, in Å from it, as r²SCAN relaxed them. The saddle needn't lie beside the lowest form.", "space_group": "F-43m (216)", "conventional_cell_ang": [[6.114, 0.0, 0.0], [0.0, 6.114, 0.0], [0.0, 0.0, 6.114]], "supercell_ang": [[0.0, 12.227, 12.227], [12.227, 0.0, 12.227], [12.227, 12.227, 0.0]], "lowest_form": ["P 0.00 0.00 0.00", "Zn 1.94 0.84 0.85", "Zn -1.05 0.95 -1.88", "Zn -1.04 -1.89 0.95", "Te 0.28 -1.76 -1.73", "Te 0.43 2.43 2.43", "Te -2.75 2.52 -0.60", "Te -2.74 -0.60 2.52", "Zn -1.11 3.94 0.91", "Zn -1.12 0.91 3.94", "Te 3.51 2.36 -0.66", "Te 3.51 -0.66 2.36", "Te 0.44 2.34 -3.63", "Te 0.44 -3.63 2.35", "Zn 2.50 -2.52 -2.52", "Zn -4.19 0.91 0.92"], "highest_saddle": ["P 0.00 0.00 0.00", "Zn -1.57 -0.41 1.54", "Zn 1.51 -0.63 -1.55", "Te 0.41 2.31 -0.40", "Te -0.03 -1.90 3.13", "Te -3.14 -1.91 0.00", "Te 3.18 -1.96 0.00", "Te -0.02 -1.98 -3.20", "Zn -1.66 3.09 -1.65", "Zn 1.65 3.10 1.68", "Zn 1.53 -3.33 1.54", "Zn -1.56 -3.35 -1.55", "Te 2.96 1.17 -2.98", "Te 2.99 1.25 2.99", "Te -3.00 1.26 -3.00", "Te -3.02 1.24 3.00"]}, "notes_on_the_results": {"doubts": ["The final single points moved r²SCAN's barrier by -0.15 eV, so it depends on the k-points, or on which electronic state a run finds."]}, "warnings_in_any_run_including_those_set_aside": {"cutoff_below_recommended": "The cutoff of 420 eV is below the recommended 500 eV.", "neb_end_point": "The last end point has a residual force of 0.124 eV/Å, so the barrier from this end point is underestimated.", "lost_moment": "An atom or the cell lost its initial magnetic moment."}, "run_times": ["a first look at one charge, with several r²SCAN relaxations side by side, in our DFT code (65 atoms): 1,691 s on 16 vCPUs (AMD EPYC).", "a stretch of the search, which is many r²SCAN relaxations and elastic bands, in our DFT code, 8 runs (65 to 129 atoms): 2,762 to 6,467 s each on 16 vCPUs (AMD EPYC).", "r²SCAN single point, in our DFT code, 2 runs (65 atoms): 87 to 92 s each on 16 vCPUs (AMD EPYC).", "r²SCAN single point, at the higher cutoff and on the finer mesh, in our DFT code, 6 runs (129 atoms): 185 to 270 s each on 16 vCPUs (AMD EPYC).", "relaxations in r²SCAN and then in HSE06, in our DFT code (65 atoms): 445 s on 16 vCPUs (AMD EPYC).", "elastic bands in r²SCAN and then in HSE06, with their ends' relaxations, in our DFT code, 5 runs (65 atoms): 837 to 1,668 s each on 32 vCPUs (AMD EPYC).", "HSE06 single point, in our DFT code (65 atoms): 363 s on 16 vCPUs (AMD EPYC).", "r²SCAN single points that test a closed shell against spin-polarised states, in our DFT code (129 atoms): 506 s on 16 vCPUs (AMD EPYC).", "r²SCAN and HSE06 single points that test a closed shell against spin-polarised states, in our DFT code, 2 runs (65 atoms): 2,047 to 2,061 s each on 16 vCPUs (AMD EPYC)."]}